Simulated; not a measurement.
{"formula": "CsHg(NO3)Cl2", "space_group": "P6_3/mmc", "property": "elastic stiffness", "method": {"name": "r²SCAN, from the stresses under strains of about 1% with the atoms relaxed, at 0 K", "program": "dft", "known_error": "In our tests of r²SCAN on semiconductors and insulators without moments, the bulk modulus was typically 6% from the measured one (167 crystals), and the shear modulus 4%, mostly too high (57)."}, "notes": ["The constants are the independent ones, in Voigt's notation, with x along a and y in the plane of a and b.", "The first three moduli are a polycrystal's, as Hill's means of Reuss's and Voigt's bounds, and they give the sound speeds and the Debye temperature. The hydrostatic bulk modulus is a single crystal's, in the limit of zero pressure. The minimum conductivity is Cahill's estimate of what vibrations alone would carry in the same solid fully disordered, at high temperature, and isn't the crystal's.", "An elastically stable crystal can still have unstable vibrations.", "The values leave out spin–orbit coupling.", "The remaining notes are on the crystal's structure and ground state.", "The gap in r²SCAN is typically 20 to 30% too narrow, by our tests."], "structure": {"cell": {"a": 5.934, "c": 11.501}, "sites": [["Cs", "2a", 0, 0, 0], ["Hg", "2c", "1/3", "2/3", 0.25], ["N", "2d", "1/3", "2/3", 0.75], ["Cl", "4f", "1/3", "2/3", 0.0494], ["O", "6h", 0.7889, 0.5778, 0.25]], "relaxed_in": "r²SCAN", "starting_structure": "a calculated one from the Open Quantum Materials Database"}, "values": {"bulk_modulus_GPa": 15.2, "shear_modulus_GPa": 6.3, "young_modulus_GPa": 16.6, "poisson_ratio": 0.32, "elastically_stable": true, "elastic_constants_GPa": {"C11": 33.1, "C12": 16.2, "C13": 9.7, "C33": 14.6, "C44": 4.9}, "density_g_per_cm3": 4.42, "hydrostatic_bulk_modulus_GPa": 13.4, "bulk_modulus_bounds_GPa": [13.4, 16.9], "shear_modulus_bounds_GPa": [6.0, 6.7], "universal_anisotropy_index": 0.84, "bulk_over_shear_modulus": 2.41, "young_moduli_along_x_y_z_GPa": [23.1, 23.1, 10.8], "linear_compressibilities_along_x_y_z_per_TPa": [9.22, 9.22, 56.2], "longitudinal_sound_speed_km_per_s": 2.31, "transverse_sound_speed_km_per_s": 1.19, "mean_sound_speed_km_per_s": 1.34, "debye_temperature_K": 142, "minimum_lattice_thermal_conductivity_W_per_m_K": 0.33}, "ground_state": {"method": "r²SCAN", "program": "dft", "energy_above_hull_meV_per_atom": 0, "magnetic_order": "none"}, "run_times": {"this_property": ["r²SCAN relaxation in a fixed cell for the elastic constants, 5 runs (16 atoms, 75 k-points): from 5 s (1 step) to 16 s (5 steps) on 16 vCPUs (AMD EPYC), summing to 56 s."]}}